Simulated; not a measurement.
{"formula": "Zn2Ta2VO8", "space_group": "C2/c", "property": "relaxed structure and formation energy", "method": {"name": "r²SCAN+U (U = 1 eV on V)", "program": "dft", "known_error": "On oxides and halides with a U in our tests, it missed measured formation enthalpies by 0.03 eV per atom and volumes by 1% on average. Its competing phases and elements may have used any of our builds. Put on one zero, their energies agreed within 0.13 meV per atom in nine of ten, but about one magnetic run in fifty ended in another state."}, "notes": ["A learned potential took the relaxation's first steps, and DFT finished it. No distortion of lower symmetry was looked for, except any that an order of spins or orbitals brings, so the crystal may be unstable against one.", "The values with spin–orbit coupling rest on a further run, with no atom moved and the spins started along c. All the others leave it out.", "The hull is built from a list of measured and predicted phases of these elements, in the same method. Most of those were relaxed by a learned potential and then loosely by DFT, which in a few left the potential's cell as it was.", "The energies of the metals with a U, and of O₂, F₂ and Cl₂, each have a shift that is fitted to measured formation enthalpies.", "A label such as O1 counts that element's sites, in the structure's order.", "The formation energy is relative to hcp Zn, bcc Ta, V's fitted energy and O₂'s fitted energy.", "In our tests on oxides, the gap in r²SCAN with a U missed measured ones by 0.5 eV on average, and was about as often too wide as too narrow.", "r²SCAN+U can choose the wrong magnetic order, or give one to a crystal that really has none."], "values": {"formation_energy_eV_per_atom": -2.612, "energy_above_hull_meV_per_atom": 21, "band_gap_eV": 1.52, "gap_is_direct": false, "least_direct_gap_eV": 1.55, "density_g_per_cm3": 7.55, "volume_Å3_per_atom": 11.36, "magnetic_order": "antiferromagnetic", "kind_of_order_is_decided_in_this_method": true, "net_moment_μB_per_formula_unit": 0.0, "formation_energy_with_spin_orbit_eV_per_atom": -2.609, "band_gap_with_spin_orbit_eV": 1.49, "dimensions_of_bonding": 3, "is_polar": false, "nearest_neighbours_Å": {"Ta–O": 1.84, "Zn–O": 1.94, "V–O": 2.1}, "neighbours": {"Zn": "6 O (4 at 1.94 to 2.11 and 2 at 2.61 to 2.62 Å) [ZnO₆ octahedron, uneven bonds, angles 67 to 116°]", "Ta": "6 O at 1.84 to 2.22 Å [TaO₆ octahedron, uneven bonds, angles 75 to 102°]", "V": "6 O (2 at 2.10, 2 at 2.14 and 2 at 2.18 Å) [VO₆ octahedron, angles 84 to 97°]", "O1": "1 Ta at 1.84 Å and 2 V at 2.10 and 2.14 Å", "O2": "2 Ta at 1.97 and 2.02 Å and 1 V at 2.18 Å", "O3": "3 Zn (1 at 1.94, 1 at 2.61 and 1 at 2.62 Å) and 2 Ta at 2.01 and 2.22 Å", "O4": "3 Zn (1 at 1.96, 1 at 2.00 and 1 at 2.11 Å) and 1 Ta at 2.00 Å"}, "shortest_distances_of_other_pairs_Å": {"Zn–Zn": 2.94, "V–V": 3.1, "Zn–Ta": 3.16, "Ta–Ta": 3.21, "Ta–V": 3.59}, "lowest_mixture_of_other_formulas": [{"formula": "ZnTa2O6", "space_group": "Pbcn", "share_of_atoms": 0.692, "formation_energy_eV_per_atom": -2.892, "structure_is_from": "the Materials Project"}, {"formula": "ZnV2O4", "space_group": "I4_1/a", "share_of_atoms": 0.269, "formation_energy_eV_per_atom": -2.34, "structure_is_from": "the Materials Project"}, {"formula": "Zn", "share_of_atoms": 0.038}], "energy_above_that_mixture_meV_per_atom": 21}, "structure": {"cell": {"a": 19.156, "b": 5.895, "c": 5.232, "beta": 90.27}, "sites": [["Zn", "8f", 0.2194, 0.1527, 0.2659], ["Ta", "8f", 0.1158, 0.3419, 0.7624], ["V", "4e", 0, 0.1408, 0.25], ["O", "8f", 0.0598, 0.1248, 0.907], ["O", "8f", 0.0703, 0.3859, 0.427], ["O", "8f", 0.1795, 0.3976, 0.0634], ["O", "8f", 0.1935, 0.1467, 0.6348]], "relaxed_in": "r²SCAN+U (U = 1 eV on V)", "before_relaxation": {"source": "a calculated one from the Materials Project", "space_group": "C2/c", "cell": {"a": 19.549, "b": 5.954, "c": 5.32, "beta": 90.08}, "sites": [["Zn", "8f", 0.2176, 0.1528, 0.2714], ["Ta", "8f", 0.1159, 0.3454, 0.7683], ["V", "4e", 0, 0.1431, 0.25], ["O", "8f", 0.0597, 0.1262, 0.9036], ["O", "8f", 0.0708, 0.3858, 0.4338], ["O", "8f", 0.1772, 0.3959, 0.0711], ["O", "8f", 0.1941, 0.1496, 0.643]]}}, "notes_on_the_results": {"notes": ["Through its 6 O, Zn shares a face with 1 Ta, edges with 6 Zn, and corners with 6 Ta. Through its 6 O, Ta shares a face with 1 Zn, edges with 2 Ta, and corners with 6 Zn and 4 V. Through its 6 O, V shares edges with 2 V, and corners with 8 Ta.", "No other structure of this formula was found to lie lower.", "Occupations of the d shells' natural orbitals, out of 1 for each spin, with U = 1 eV on V: V, majority 0.97 × 2, 0.95, 0.14 × 2 and minority 0.12 × 2, 0.04 × 3.", "The band gap is indirect, from the zone-boundary point k = (0.5, 0.5, −0.5) to a point near k = (0.09, 0.32, 0.46). At their nearest, the two edges' k-points lie 0.24 Å⁻¹ apart. The least direct gap lies at a point near k = (0, 0.4, 0.5). Here k is in the reciprocal axes of the conventional cell."]}, "run_times": {"relaxation_and_ground_state": ["The learned potential PET-OMat, first guess at the structure, which DFT may not use (26 atoms): 10 s on 4 vCPUs (Intel Xeon).", "r²SCAN+U single point, 13 runs (spin-polarised): from 13 s (26 atoms, 36 k-points, light settings) to 1.9 min (52 atoms, 80 k-points) on 16 vCPUs (Intel Xeon), summing to 7.9 min.", "r²SCAN+U single point, 5 runs (26 atoms, light settings): from 23 s (25 k-points) to 54 s (25 k-points, spin-polarised) on 4 vCPUs (Intel Xeon), summing to 2.9 min.", "r²SCAN+U relaxation, 3 runs (spin-polarised): from 32 s (26 atoms, 36 k-points, 6 steps) to 70 s (52 atoms, 16 k-points, 6 steps) on 16 vCPUs (Intel Xeon), summing to 2.4 min.", "r²SCAN+U single point with band energies, 4 runs (26 atoms, spin-polarised): from 26 s (25 k-points, bands at 12 k-points) to 2.8 min (160 k-points, bands at 75 k-points) on 16 vCPUs (Intel Xeon), summing to 5.8 min.", "r²SCAN+U+SOC single point with band energies (26 atoms, 25 k-points, bands at 12 k-points): 54 s on 16 vCPUs (Intel Xeon).", "Together these used 4.7 vCPU-hours."]}}